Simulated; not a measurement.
{"formula": "Zr5N2", "space_group": "C2/c", "property": "relaxed structure and formation energy", "method": {"name": "r²SCAN", "program": "dft", "known_error": "On compounds other than oxides and halides in our tests, it missed measured formation enthalpies by 0.06 eV per atom and volumes by 1.6% on average. Its competing phases and elements may have used any of our builds. Put on one zero, their energies agreed within 0.13 meV per atom in nine of ten, but about one magnetic run in fifty ended in another state."}, "notes": ["A learned potential took the relaxation's first steps, and DFT finished it. No distortion of lower symmetry was looked for, except any that an order of spins or orbitals brings, so the crystal may be unstable against one.", "The hull is built from a list of measured and predicted phases of these elements, in the same method. Most of those were relaxed by a learned potential and then loosely by DFT, which in a few left the potential's cell as it was.", "In our tests the cohesive energies of 22 transition metals missed by 0.4 eV per atom on average, and a compound carries its elements' errors in proportion.", "The states at the Fermi level are averaged over about 0.1 eV.", "A label such as Zr1 counts that element's sites, in the structure's order.", "The formation energy is relative to ω-Zr (lower in r²SCAN than its usual form) and N₂ molecules.", "Our list of phases has no other structure of this formula, so none was compared."], "values": {"formation_energy_eV_per_atom": -1.167, "energy_above_hull_meV_per_atom": 17, "cohesive_energy_eV_per_atom": 6.6, "band_gap_eV": 0.0, "states_at_fermi_level_per_eV_per_atom": 0.58, "unenhanced_sommerfeld_coefficient_mJ_per_K2_per_mol_of_atoms": 1.36, "density_g_per_cm3": 6.62, "volume_Å3_per_atom": 17.34, "magnetic_order": "none", "dimensions_of_bonding": 3, "is_polar": false, "nearest_neighbours_Å": {"Zr–N": 2.25}, "neighbours": {"Zr1": "2 N at 2.31 Å (133° apart) and 12 Zr at 3.20 to 3.37 Å", "Zr2": "2 N at 2.25 and 2.26 Å (138° apart) and 12 Zr at 3.12 to 3.58 Å", "Zr3": "3 N (2 at 2.26 and 1 at 2.30 Å) and 12 Zr at 3.12 to 3.52 Å", "N": "6 Zr at 2.25 to 2.31 Å [NZr₆ octahedron, angles 87 to 94°]"}, "lowest_mixture_of_other_formulas": [{"formula": "Zr2N", "space_group": "P4_2/mnm", "share_of_atoms": 0.643, "formation_energy_eV_per_atom": -1.38, "structure_is_from": "the Materials Project"}, {"formula": "Zr4N", "space_group": "Cmce", "share_of_atoms": 0.357, "formation_energy_eV_per_atom": -0.83, "structure_is_from": "Alexandria"}], "energy_above_that_mixture_meV_per_atom": 17}, "structure": {"cell": {"a": 14.502, "b": 5.528, "c": 6.243, "beta": 104.08}, "sites": [["Zr", "4e", 0, 0.0798, 0.25], ["Zr", "8f", 0.1029, 0.436, 0.9762], ["Zr", "8f", 0.2045, 0.0678, 0.6354], ["N", "8f", 0.1499, 0.2454, 0.3029]], "relaxed_in": "r²SCAN", "before_relaxation": {"source": "a calculated one from the Alexandria database", "space_group": "C2/c", "cell": {"a": 14.543, "b": 5.559, "c": 6.261, "beta": 104.34}, "sites": [["Zr", "4e", 0, 0.0815, 0.25], ["Zr", "8f", 0.1022, 0.4335, 0.9715], ["Zr", "8f", 0.2042, 0.0699, 0.6367], ["N", "8f", 0.1498, 0.2453, 0.3022]]}}, "notes_on_the_results": {"notes": ["Through their 2 N, Zr1 and Zr2 each share corners with 10 Zr (Zr–N–Zr 87 to 177°). Through its 3 N, Zr3 shares an edge with 1 Zr, and corners with 13 Zr (Zr–N–Zr 87 to 177°).", "No lower state came from starting with parallel or opposed spins."]}, "run_times": {"relaxation_and_ground_state": ["The learned potential PET-MAD, first guess at the structure, which DFT may not use (14 atoms): 13 s on 4 vCPUs (AMD EPYC).", "r²SCAN single point, 3 runs (14 atoms): from 13 s (162 k-points, light settings) to 19 s (160 k-points, light settings) on 4 vCPUs (AMD EPYC), summing to 50 s.", "r²SCAN single point, 10 runs: from 7 s (14 atoms, 240 k-points, light settings) to 42 s (28 atoms, 120 k-points, spin-polarised, light settings) on 16 vCPUs (AMD EPYC), summing to 2.8 min.", "r²SCAN relaxation (14 atoms, 200 k-points, 8 steps): 15 s on 16 vCPUs (AMD EPYC).", "r²SCAN single point with band energies (14 atoms, 200 k-points, bands at 258 k-points): 16 s on 16 vCPUs (AMD EPYC).", "Together these used 58 vCPU-minutes."]}}